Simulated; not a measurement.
{"formula": "La3PdAg3", "space_group": "Imm2", "property": "optical response and colour of a metal", "method": {"name": "r²SCAN", "program": "dft", "known_error": "In our tests on 21 metals, its reflectance near 633 nm missed the measured one by 4 percentage points in the median, but by 19 to 28 in copper, TiN and AuAl₂, and in an earlier test by 38 in VN."}, "notes": ["The spectrum is that of independent particles, without local fields or spin–orbit coupling. The free electrons' damping isn't calculated, but taken as 0.1 eV. The transitions between bands are smeared by 0.1 eV, and their lifetimes, which would smooth peaks and dips, are left out.", "A reflectance is a flat surface's at normal incidence, and the colour is that of its mirror reflection in daylight. They and ε are means over polarisations. The film is free-standing and has that mean ε, and the sunlight is AM1.5G. The sphere is far smaller than the wavelength, and a value for a range is a mean over photon energy.", "r²SCAN puts the filled d bands of Ag too high, so any transitions from them begin too low, in a true metal by some tenths of an eV. r²SCAN misplaces the f levels of La, so the transitions from or to them are unreliable.", "The lowest plasmon is taken as the first energy at which ε₁ rises through zero with an ε₂ under 2, or under 5 if that zero is sharp. The strongest peak of energy loss can lie far higher. Over 8 eV ε₁ often grazes zero, so the plasmon can be many eV wide, and another zero could have counted. Its energy hasn't been tested against measurement."], "structure": {"cell": {"a": 3.918, "b": 4.766, "c": 20.053}, "sites": [["La", "2a", 0, 0, 0], ["La", "2a", 0, 0, 0.3633], ["La", "2b", 0, 0.5, 0.1705], ["Pd", "2b", 0, 0.5, 0.6078], ["Ag", "2a", 0, 0, 0.5332], ["Ag", "2a", 0, 0, 0.8193], ["Ag", "2b", 0, 0.5, 0.7414]], "relaxed_in": "r²SCAN", "starting_structure": "a calculated one from the Alexandria database"}, "values": {"unscreened_plasma_energy_of_free_electrons_eV": 3.18, "least_unscreened_plasma_energy_over_polarisations_eV": 2.91, "polarisation_of_plasmon_and_onset": "along b", "lowest_plasmon_eV": 10.73, "interband_onset_eV": null, "reflectance_percent": {"450 nm": 44, "550 nm": 48, "633 nm": 53, "650 nm": 55}, "permittivity_at_633_nm": {"ε1": -4.3, "ε2": 10}, "interband_ε2": {"0.5 eV": 68, "0.75 eV": 49, "1 eV": 37, "1.25 eV": 27, "1.5 eV": 18, "2 eV": 10, "3 eV": 8.3, "5 eV": 5.2}, "plasmonic_quality_−ε1/ε2_at_633_nm": 0.41, "colour_CIELAB": {"L*": 75, "a*": 0, "b*": 5, "C*": 5}, "sunlight_absorbed_by_an_opaque_piece_percent": 41, "daylight_through_a_10_nm_film_percent": 38, "width_of_hyperbolic_range_eV": 0.0, "absorption_of_a_small_sphere_in_water_um2_per_um3": {"400 to 700 nm": 26, "700 to 1350 nm": 6.1}, "mean_interband_ε2_from_800_to_2500_nm": 38}, "ground_state": {"method": "r²SCAN", "program": "dft", "energy_above_hull_meV_per_atom": 46, "magnetic_order": "none"}, "notes_on_the_results": {"notes": ["The free electrons' plasma energy is 3.18 eV (3.0 along a, 3.6 along b and 2.9 along c). The plasmon is given for light polarised along b, where the crystal conducts best. That polarisation's ε₁ first rises through zero at 4.77 eV, but with an ε₂ of 5.0 that is too damped to count as a plasmon. With such a loss a zero counts only if its width is under a fifth of its energy, and this one's width is 2.80 eV. The lowest zero that is sharp, or has little loss, is the plasmon at 10.73 eV.", "For light polarised along b, the ε₂ of the transitions between bands is already over 1 at 0.3 eV, the lowest energy that is looked at, so no onset is given. A clear window, in which it stays under 1 just above the plasmon, is looked for only where the plasmon lies under 5 eV.", "At 633 nm, depending on the polarisation, it reflects 50% along a, 52% along b and 58% along c, a contrast of 8 points.", "The absorption of a small sphere of it in water has no strong, clear peak between 0.5 and 5 eV, but rises to 78 μm² per μm³ by 5 eV. The sphere's plasmon needs ε₁ near −3.5 and a small ε₂.", "From 5.13 eV to 5.59 eV, ε₁ is negative for one polarisation and positive for another, and that is the widest of several such stretches. But to count as hyperbolic it has to be larger in size than ε₂ in both, and no such range is 0.05 eV wide. Within that stretch it comes nearest at 5.40 eV, where ε is −0.93 + 5.2i along a, −0.37 + 5.1i along b and 0.63 + 5.0i along c."]}, "run_times": {"this_property": ["r²SCAN single point with independent-particle optics (7 atoms, 400 k-points, 148 bands, k·p interpolation between the k-points): 5.3 min on 4 vCPUs (Intel Xeon)."]}}